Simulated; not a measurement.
{"property": "hyperfine couplings of a paramagnetic defect, as ESR and ENDOR would see them", "host": "silicon", "formula": "Si", "defect": "Ge on a site of Si next to an interstitial Fe", "symbol": "Ge_Si–Fe_i", "charge": 1, "spin_S": "3/2", "method": "Every coupling is calculated by DFT, and not measured, in the plane-wave PAW program VASP 6.6.1 (a patched build), with the tensors as in Szász, Hornos, Marsman and Gali (Phys. Rev. B 88, 075202). Each is under its method's name: the screened hybrid HSE06; DD-PBE0, an unscreened hybrid with a share of 1/ε∞ = 0.089 of exact exchange (with ε∞ from HSE06 in our DFT code); the meta-GGA r²SCAN; or the GGA PBEsol. With less exact exchange a trapped carrier tends to spread further. The cell has 216 sites, on r²SCAN's lattice from our DFT code, with the Γ point alone, a cutoff of 400 eV and the PAW files Fe_pv, Ge_GW and Si_GW. The starting structure and the spin came from an earlier search over sites, shapes and spins, in r²SCAN and HSE06 in our DFT code. HSE06 relaxed it at that spin, aiming at forces under 0.05 eV/Å. Each method was then made self-consistent at that one structure and spin, from HSE06's orbitals. To show the one k-point's error, which is probably smaller in the hybrids, PBEsol was also run on a 2×2×2 Monkhorst–Pack mesh. The contact term includes VASP's perturbative term for the core's polarisation at Fe, which VASP finds with a GGA's potential in every method. It leaves out the frozen core's polarisation at Ge and Si. No quadrupole coupling is given for Ge, as the field gradient there depends too much on the PAW file or on spin–orbit coupling. No zero-field splitting is given, since this method can't give one for spins on heavier atoms or on separate anions. The calculation is scalar-relativistic, with no spin–orbit coupling, and so has no g shift and no orbital term. It has no vibrations either. Nuclear spins, moments and abundances are from EasySpin's table, after Stone (IAEA INDC(NDS)-0658 and 0650).", "lab_check": "For transition-metal guests' own nuclei, the method missed its check against 28 measured couplings: HSE06's median error in a coupling's size was 39%, with 8 within 30%. DD-PBE0's was 39%, r²SCAN's 51% and PBEsol's 48%. Even the 16 d³ and d⁵ ions of V to Fe, which have little orbital moment, were all too small in size in HSE06, by 30 to 57%. The 5 d⁷ and d⁸ ions of Co, Ni and Cu, whose orbital term is left out, were all too large, by 15 to 216%. For nuclei other than transition-metal guests' own, the method passed its check against 73 measured couplings of 45 centres: HSE06's median error in a coupling's size was 7%, with 65 within 30%. DD-PBE0's was 7%, r²SCAN's 10% and PBEsol's 19%. HSE06's median error in 16 measured quadrupole couplings' sizes was 8%, and 58 of 71 centres had the point group of their source's model. Signs weren't checked, and many of the measured values were read from abstracts or from others' tables. Another 8 measured centres have no finished calculation.", "known_error": "In tests in HSE06 on a few centres, the largest coupling of the atom with the most spin changed by up to 7% in a cell twice as large (5 centres, in SiC, AlN, Si₃N₄ and HfO₂), by up to 3% with a higher cutoff and finer grids (9 centres), and by under 1% when relaxed further (10). In the first two of those tests, weaker couplings changed by up to 11% and 6%. All of those were at the Γ point. For five more centres in smaller cells of InGaZnO₄, In₂O₃ and ZnO, three of them at a mean-value point, the higher cutoff and finer grids changed none by over 4%. In narrower gaps the spin reaches further, and the errors are larger: for Se⁺ in Si, in PBEsol, 512 sites on a mesh changed the nearest Si's coupling by about 20%, and a weaker one by over a factor of two. Each PAW file was tested on a few small radicals or free ions, against all-electron X2C in PySCF in the same functional, with the coupling's operator by our own code. Each isotope below has VASP's error in a for the worst test with s-like spin, and for the worst with pure p or d spin, whose a comes from polarisation alone, where there was such a test. Those errors are percentages of the all-electron HSE06 value, and a positive one lies on the side away from zero. With p or d spin, much of r²SCAN's and PBEsol's difference from HSE06 in a is this error in the core's treatment, so b and the atoms' spins compare the functionals more fairly. The field gradients weren't tested in that way. Quadrupole couplings of B, Zn, Ga, Ge and In may be somewhat off. Searching 61 defects again, with three times the random moves, found a lower state at 7 of their 183 stable charges (4%).", "definitions": "Couplings are for H = S·A·I, with the state's whole spin S, and include the sign of the isotope's magnetic moment. The isotropic part a is the contact term. The axial part b is half of the dipolar principal value of largest size, so an axial tensor has a + 2b along its axis and a − b across it. At g = 2, 28.0 MHz splits a line by 1 mT. Vzz is the electric field gradient's principal value of largest size, and η is |Vxx − Vyy|/|Vzz|. In the methods other than HSE06, b and Vzz are from the principal values whose axes lie nearest to HSE06's. An atom's spin is the net spin, in electrons, of all the space that is nearer to it than to any other atom, so a vacancy's is shared among its neighbours. The parts by angular momentum are those within its PAW sphere, which misses much of a diffuse orbital and can take in some of a neighbour's. Places are in Å from the defect's middle. They and the axes are in the Cartesian frame of the primitive cell below. A small v is a vacancy.", "notes": ["In PBEsol on the mesh a level is partly filled, or a filled one lies above an empty one, so there the state isn't a gapped ground state at this spin.", "Spin lies in the d shell of Fe. Except in high-spin d⁵ and octahedral d³, the missing orbital term can change its couplings by up to a factor of three, or even their sign."], "structure_in_HSE06": {"in_words": "One Ge lies on a 4-fold site of Si, with 4 Si at 2.39 to 2.43 Å and 1 Fe at 2.83 Å. One Fe lies between the sites, with 9 Si at 2.41 to 2.79 Å and 1 Ge at 2.83 Å. Those two atoms are 2.83 Å apart.", "atoms_as_element_x_y_z_spin": ["Ge -0.01 -0.01 -1.41 -0.02", "Fe 0.01 0.01 1.41 2.77", "Si -1.41 -1.41 -2.75 0.01", "Si 1.40 1.39 -2.75 0.00", "Si -1.41 -1.41 2.75 0.04", "Si 1.39 -1.42 -0.01 0.04", "Si -1.42 1.38 -0.01 0.04", "Si 1.45 1.44 2.82 0.01", "Si 0.02 0.01 4.10 0.01", "Si 0.02 2.72 1.40 0.01", "Si 2.73 0.01 1.40 0.01", "Si -2.78 -0.01 1.37 -0.02", "Si -0.01 -2.78 1.38 -0.02"]}, "spin_on_all_atoms_by_element": {"HSE06": {"Fe": 2.77, "Ge": -0.02, "Si": 0.24}, "DD-PBE0": {"Fe": 2.53, "Ge": -0.01, "Si": 0.48}, "r²SCAN": {"Fe": 2.58, "Ge": -0.02, "Si": 0.44}, "PBEsol": {"Fe": 2.08, "Ge": 0.0, "Si": 0.92}, "PBEsol on the mesh": {"Fe": 2.2, "Ge": 0.0, "Si": 0.8}}, "isotopes": {"⁵⁷Fe": {"I": "1/2", "γ/2π_MHz/T": 1.379, "natural_abundance_percent": 2.119, "tests_on_radicals": {"with pure d spin": {"all_electron_a_in_HSE06_MHz": -40.0, "VASP's_error_percent": {"HSE06": -3, "r²SCAN": 23, "PBEsol": 2}}}}, "⁷³Ge": {"I": "9/2", "γ/2π_MHz/T": -1.49, "Q_barn": -0.19, "natural_abundance_percent": 7.73, "tests_on_radicals": {"with s-like spin": {"all_electron_a_in_HSE06_MHz": -209, "VASP's_error_percent": {"HSE06": 1, "r²SCAN": -2, "PBEsol": 1}}, "with pure p spin": {"all_electron_a_in_HSE06_MHz": -60.2, "VASP's_error_percent": {"HSE06": -3, "r²SCAN": -14, "PBEsol": 0}}, "VASP's_error_in_b_in_HSE06_percent": 1}}, "²⁹Si": {"I": "1/2", "γ/2π_MHz/T": -8.465, "natural_abundance_percent": 4.6832, "tests_on_radicals": {"with s-like spin": {"all_electron_a_in_HSE06_MHz": -416, "VASP's_error_percent": {"HSE06": 1, "r²SCAN": -5, "PBEsol": 2}}, "with pure p spin": {"all_electron_a_in_HSE06_MHz": -145, "VASP's_error_percent": {"HSE06": 3, "r²SCAN": -15, "PBEsol": 8}}, "VASP's_error_in_b_in_HSE06_percent": -1}}}, "about_the_shells": "No symmetry was imposed on the runs. The approximate point group has those of the crystal's operations that keep the nearby atoms within 0.07 Å (0.2 Å in a flexible network, if its bonds match), and the main spins and their couplings within 15%, in HSE06 or on a mesh if one was run. Spins and tensors are averaged over it, since the supercell and its k-point often have less symmetry than the defect. Where they split like nuclei by more than that, the group found is too low. A shell is the nuclei of one element that lie about as far from the defect's middle and whose principal values match within about 5% of the largest, by symmetry or by chance. Its values are their mean, and its place, neighbours and axis are those of one of them. Only the defect's own atoms, those with the most spin and the most strongly coupled are given, and none that lies nearly as close to the defect's image in the next cell. The values are for one frozen structure, whose spin can be gathered on fewer atoms than ESR finds. A real centre that hops or tunnels between like distortions shows their average, and one on another of the host's sites may differ.", "approximate_point_group": "Cs", "shells": [{"nucleus": "⁵⁷Fe", "count": 1, "role": "the defect's own and the one with the most spin in HSE06", "place_Å": "0.01 0.01 1.41", "neighbours": "9 Si at 2.41 to 2.79 Å and 1 Ge at 2.83 Å", "spin_on_each_atom": {"HSE06": 2.773, "DD-PBE0": 2.533, "r²SCAN": 2.577, "PBEsol": 2.084, "PBEsol on the mesh": 2.199}, "spin_in_its_sphere_in_HSE06": {"s": 0.016, "p": 0.016, "d": 2.705}, "isotropic_a_MHz": {"HSE06": -14.5, "DD-PBE0": -12.9, "r²SCAN": -9.97, "PBEsol": -10.9, "PBEsol on the mesh": -11.1}, "core's_part_of_a_in_HSE06_MHz": -30.0, "axial_b_MHz": {"HSE06": 2.25, "DD-PBE0": 2.18, "r²SCAN": 1.74, "PBEsol": 0.7, "PBEsol on the mesh": 1.19}, "principal_values_in_HSE06_MHz": [-17.1, -16.5, -10.0], "axis_of_b_in_HSE06": "0.56 0.56 0.61"}, {"nucleus": "⁷³Ge", "count": 1, "role": "the defect's own", "place_Å": "-0.01 -0.01 -1.41", "from_the_nearest_atom_with_the_most_spin_Å": 2.83, "neighbours": "4 Si at 2.39 to 2.43 Å and 1 Fe at 2.83 Å", "spin_on_each_atom": {"HSE06": -0.018, "DD-PBE0": -0.011, "r²SCAN": -0.018, "PBEsol": -0.003, "PBEsol on the mesh": -0.002}, "spin_in_its_sphere_in_HSE06": {"s": 0.001, "p": -0.013, "d": 0.003}, "isotropic_a_MHz": {"HSE06": -2.56, "DD-PBE0": -2.74, "r²SCAN": -2.53, "PBEsol": -2.61, "PBEsol on the mesh": -3.01}, "axial_b_MHz": {"HSE06": 0.23, "DD-PBE0": 0.26, "r²SCAN": 0.3, "PBEsol": 0.27, "PBEsol on the mesh": 0.18}, "principal_values_in_HSE06_MHz": [-2.82, -2.74, -2.1], "axis_of_b_in_HSE06": "0.71 -0.71 0.00"}, {"nucleus": "²⁹Si", "count": 1, "place_Å": "0.02 0.01 4.10", "from_the_nearest_atom_with_the_most_spin_Å": 2.68, "neighbours": "4 Si at 2.36 to 2.43 Å and 1 Fe at 2.68 Å", "spin_on_each_atom": {"HSE06": 0.014, "DD-PBE0": 0.025, "r²SCAN": 0.021, "PBEsol": 0.012, "PBEsol on the mesh": 0.023}, "spin_in_its_sphere_in_HSE06": {"s": 0.002, "p": 0.007}, "isotropic_a_MHz": {"HSE06": -5.71, "DD-PBE0": -5.38, "r²SCAN": -6.31, "PBEsol": -3.3, "PBEsol on the mesh": -4.98}, "axial_b_MHz": {"HSE06": -1.27, "DD-PBE0": -1.62, "r²SCAN": -1.57, "PBEsol": -1.07, "PBEsol on the mesh": -1.38}, "principal_values_in_HSE06_MHz": [-8.25, -4.73, -4.14], "axis_of_b_in_HSE06": "0.71 0.71 -0.05"}, {"nucleus": "²⁹Si", "count": 1, "place_Å": "2.79 2.78 4.16", "from_the_nearest_atom_with_the_most_spin_Å": 4.8, "neighbours": "4 Si at 2.33 to 2.35 Å", "spin_on_each_atom": {"HSE06": 0.017, "DD-PBE0": 0.029, "r²SCAN": 0.03, "PBEsol": 0.025, "PBEsol on the mesh": 0.027}, "spin_in_its_sphere_in_HSE06": {"s": 0.002, "p": 0.009}, "isotropic_a_MHz": {"HSE06": -5.75, "DD-PBE0": -4.91, "r²SCAN": -6.43, "PBEsol": -0.75, "PBEsol on the mesh": -2.35}, "axial_b_MHz": {"HSE06": -1.08, "DD-PBE0": -1.69, "r²SCAN": -1.75, "PBEsol": -1.48, "PBEsol on the mesh": -1.5}, "principal_values_in_HSE06_MHz": [-7.91, -4.67, -4.67], "axis_of_b_in_HSE06": "0.58 0.58 0.58"}, {"nucleus": "²⁹Si", "count": 2, "place_Å": "0.02 2.72 1.40", "from_the_nearest_atom_with_the_most_spin_Å": 2.71, "neighbours": "4 Si at 2.36 to 2.42 Å and 1 Fe at 2.71 Å", "spin_on_each_atom": {"HSE06": 0.01, "DD-PBE0": 0.02, "r²SCAN": 0.016, "PBEsol": 0.012, "PBEsol on the mesh": 0.016}, "spin_in_its_sphere_in_HSE06": {"s": 0.002, "p": 0.004, "d": 0.001}, "isotropic_a_MHz": {"HSE06": -6.01, "DD-PBE0": -5.85, "r²SCAN": -6.51, "PBEsol": -4.27, "PBEsol on the mesh": -5.4}, "axial_b_MHz": {"HSE06": -0.92, "DD-PBE0": -1.22, "r²SCAN": -1.14, "PBEsol": -0.87, "PBEsol on the mesh": -0.8}, "principal_values_in_HSE06_MHz": [-7.86, -5.5, -4.68], "axis_of_b_in_HSE06": "0.71 -0.08 0.70"}, {"nucleus": "²⁹Si", "count": 1, "place_Å": "1.45 1.44 2.82", "from_the_nearest_atom_with_the_most_spin_Å": 2.47, "neighbours": "4 Si at 2.33 to 2.39 Å and 1 Fe at 2.47 Å", "spin_on_each_atom": {"HSE06": 0.011, "DD-PBE0": 0.029, "r²SCAN": 0.026, "PBEsol": 0.054, "PBEsol on the mesh": 0.049}, "spin_in_its_sphere_in_HSE06": {"s": -0.002, "p": 0.003, "d": 0.003}, "isotropic_a_MHz": {"HSE06": 5.11, "DD-PBE0": 4.34, "r²SCAN": 1.91, "PBEsol": 1.58, "PBEsol on the mesh": 1.29}, "axial_b_MHz": {"HSE06": 0.96, "DD-PBE0": 1.11, "r²SCAN": 1.23, "PBEsol": 1.15, "PBEsol on the mesh": 1.13}, "principal_values_in_HSE06_MHz": [7.04, 4.2, 4.1], "axis_of_b_in_HSE06": "0.58 0.58 0.57"}, {"nucleus": "²⁹Si", "count": 2, "place_Å": "-2.78 -0.01 1.37", "from_the_nearest_atom_with_the_most_spin_Å": 2.78, "neighbours": "4 Si at 2.35 to 2.39 Å and 1 Fe at 2.78 Å", "spin_on_each_atom": {"HSE06": -0.018, "DD-PBE0": -0.011, "r²SCAN": -0.019, "PBEsol": -0.004, "PBEsol on the mesh": 0.0}, "spin_in_its_sphere_in_HSE06": {"s": 0.001, "p": -0.01, "d": 0.002}, "isotropic_a_MHz": {"HSE06": -4.28, "DD-PBE0": -4.88, "r²SCAN": -3.78, "PBEsol": -4.85, "PBEsol on the mesh": -5.84}, "axial_b_MHz": {"HSE06": 0.72, "DD-PBE0": 0.76, "r²SCAN": 0.89, "PBEsol": 0.74, "PBEsol on the mesh": 0.49}, "principal_values_in_HSE06_MHz": [-5.44, -4.56, -2.84], "axis_of_b_in_HSE06": "0.01 -0.70 0.71"}, {"nucleus": "²⁹Si", "count": 1, "place_Å": "-1.41 -1.41 -2.75", "from_the_nearest_atom_with_the_most_spin_Å": 4.62, "neighbours": "3 Si at 2.35 Å and 1 Ge at 2.39 Å", "spin_on_each_atom": {"HSE06": 0.006, "DD-PBE0": 0.008, "r²SCAN": 0.007, "PBEsol": 0.01, "PBEsol on the mesh": 0.01}, "spin_in_its_sphere_in_HSE06": {"s": 0.001, "p": 0.003}, "isotropic_a_MHz": {"HSE06": -2.91, "DD-PBE0": -3.09, "r²SCAN": -3.53, "PBEsol": -2.99, "PBEsol on the mesh": -3.63}, "axial_b_MHz": {"HSE06": -0.41, "DD-PBE0": -0.49, "r²SCAN": -0.47, "PBEsol": -0.63, "PBEsol on the mesh": -0.53}, "principal_values_in_HSE06_MHz": [-3.74, -2.54, -2.45], "axis_of_b_in_HSE06": "0.49 0.49 0.73"}], "agreement_between_methods": {"about": "Each is against HSE06. The overlap is 1 − Σ|s − s′|/Σ(|s| + |s′|) over all atoms, and is 1 where their spins are the same. The counts and the mean are over the shells above that have a principal value of 5 MHz or more in HSE06, and the mean is of the changes' sizes, in the principal value whose axis lies nearest to that of HSE06's largest.", "DD-PBE0": {"overlap_of_the_atoms'_spins": 0.92, "shells_with_the_same_sign_of_a": "6 of 6", "same_strongest_shell": true, "mean_change_in_the_largest_principal_value_percent": 8}, "r²SCAN": {"overlap_of_the_atoms'_spins": 0.93, "shells_with_the_same_sign_of_a": "6 of 6", "same_strongest_shell": true, "mean_change_in_the_largest_principal_value_percent": 21}, "PBEsol": {"overlap_of_the_atoms'_spins": 0.77, "shells_with_the_same_sign_of_a": "6 of 6", "same_strongest_shell": true, "mean_change_in_the_largest_principal_value_percent": 34}}, "host_crystal": {"space_group": "Fd-3m", "primitive_cell_Å": ["0.0000 2.7221 -2.7221", "-2.7221 -2.7221 0.0000", "0.0000 2.7221 2.7221"], "supercell_matrix": [[-3, -6, -3], [-3, 0, 3], [-3, 0, -3]], "nearest_image_Å": 16.3}, "run_times": ["a rough start in PBEsol or PBEsol+U, an HSE06 relaxation, and the couplings in HSE06 and then in the three other methods, and in PBEsol on a mesh, in VASP (217 atoms): 4,686 s on 32 vCPUs (AMD EPYC)."]}